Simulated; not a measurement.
{"formula": "C11H14N4O5", "space_group": "P-1", "property": "refractive index and optical absorption", "method": {"name": "r²SCAN+rVV10 by independent particles, moved to HSE06's gap, without excitons, local fields, phonons or spin–orbit coupling", "program": "dft", "known_error": "In our tests on three crystals of molecules or rare-gas atoms the refractive index was 6 to 9% too high, partly because their relaxed cells are denser than the measured ones."}, "notes": ["Local fields, which are strong in a molecule or a molecular ion, would lower the index most along its bonds, and can halve the birefringence, though they hardly changed a carbonate's.", "The onsets rest on HSE06's gap, which is too narrow in such crystals, and leave out excitons, which lower a real edge and so take back much of that error, or reverse it. In our two tests, that gap lay 0.3 and 0.4 eV above the measured edge of absorption.", "Coordinates of k are in the reciprocal axes of the conventional cell.", "The remaining notes are on the crystal's structure and ground state.", "In a crystal of molecules, the gap in r²SCAN+rVV10 was typically 35 to 45% narrower than by G₀W₀ in our tests."], "caution": "The crystal's structure or ground state is in some doubt; see the notes after the results.", "values": {"refractive_index_at_long_wavelengths": 1.74, "electronic_permittivity": 3.04, "refractive_index_at_589_nm": 1.79, "refractive_index_at_589_nm_by_polarisation": {"at 45° from c": 1.66, "at 48° from b": 1.75, "at 43° from b": 1.93}, "birefringence_at_long_wavelengths": 0.24, "birefringence_at_589_nm": 0.274, "abbe_number": 23, "onset_of_direct_absorption_at_1_per_μm_eV": 4.39, "onset_above_band_gap_eV": 0.07, "onset_of_direct_absorption_at_10_per_μm_eV": 4.4, "direct_absorption_at_589_nm_per_μm": 0, "efficiency_of_an_ideal_solar_cell_0.5_μm_thick_by_direct_absorption_percent": 0.0}, "structure": {"cell": {"a": 8.016, "b": 8.234, "c": 10.452, "alpha": 103.13, "beta": 88.82, "gamma": 120.71}, "sites": [["C", "2i", 0.0669, 0.3392, 0.4007], ["C", "2i", 0.0682, 0.8286, 0.43], ["C", "2i", 0.1091, 0.7082, 0.6541], ["C", "2i", 0.1357, 0.6737, 0.7844], ["C", "2i", 0.1829, 0.0066, 0.8815], ["C", "2i", 0.1969, 0.8539, 0.8951], ["C", "2i", 0.2234, 0.3301, 0.9581], ["C", "2i", 0.2842, 0.3325, 0.5562], ["C", "2i", 0.2764, 0.8662, 0.0216], ["C", "2i", 0.2787, 0.8191, 0.5921], ["C", "2i", 0.3209, 0.1918, 0.1032], ["H", "2i", 0.001, 0.549, 0.8025], ["H", "2i", 0.1156, 0.2729, 0.873], ["H", "2i", 0.2003, 0.4211, 0.3581], ["H", "2i", 0.125, 0.0092, 0.7897], ["H", "2i", 0.1793, 0.3928, 0.0449], ["H", "2i", 0.2694, 0.2486, 0.6266], ["H", "2i", 0.2484, 0.636, 0.7851], ["H", "2i", 0.3744, 0.4876, 0.6047], ["H", "2i", 0.363, 0.9561, 0.4387], ["H", "2i", 0.3632, 0.4437, 0.9375], ["H", "2i", 0.3509, 0.2931, 0.4724], ["H", "2i", 0.3963, 0.0556, 0.208], ["H", "2i", 0.4027, 0.7431, 0.1983], ["H", "2i", 0.4344, 0.5903, 0.2343], ["O", "2i", 0.055, 0.8898, 0.3364], ["O", "2i", 0.2976, 0.7378, 0.0465], ["O", "2i", 0.3791, 0.3393, 0.1942], ["O", "2i", 0.4568, 0.7203, 0.2703], ["O", "2i", 0.4482, 0.8694, 0.6306], ["N", "2i", 0.0904, 0.2851, 0.5095], ["N", "2i", 0.239, 0.1697, 0.9814], ["N", "2i", 0.2443, 0.8692, 0.4832], ["N", "2i", 0.3325, 0.0368, 0.1175]], "relaxed_in": "r²SCAN+rVV10", "starting_structure": "a measured one from the Crystallography Open Database"}, "ground_state": {"method": "r²SCAN+rVV10", "program": "dft", "energy_above_hull_meV_per_atom": 147, "magnetic_order": "none"}, "notes_on_the_results": {"notes": ["Every transition is moved up by 0.87 eV, which makes the least direct gap 4.39 eV, as in HSE06. The band gap in HSE06 is 4.33 eV, and without phonons nothing is absorbed between the two.", "The transition across r²SCAN+rVV10's least direct gap, at a point near k = (−0.39, 0.32, 0.4), is weak: its Kane energy 2|p|²/m is 0.48 eV, as a mean over polarisations. The first transition at that point whose mean Kane energy is 1 eV or more lies 0.59 eV higher. But absorption is strong just above that gap, so the transition across the least direct gap doesn't describe the edge.", "Some polarisation reaches 1 per μm at 4.39 eV, and at 4.55 eV all of them do, a spread of 0.15 eV. The first polarisation lies at 23° from a and the last at 27° from c, 90° apart.", "Up to 11 eV, the mean ε₂, smoothed by 0.1 eV, has 5 peaks, of which the lowest in energy and the most prominent are 2.9 at 4.7 eV, 4.0 at 6.1 eV, 4.7 at 7.5 eV and 1.2 at 9.7 eV.", "The remaining notes are on the crystal's structure and ground state.", "The crystal's relaxation moved far from the starting structure.", "Its volume ends 8% smaller than in the measured structure from which it began. The calculation leaves out thermal and zero-point expansion."]}, "run_times": {"this_property": ["HSE06 single point with band energies (68 atoms, 12 k-points, bands at 9 k-points): 72 s on 16 vCPUs (Intel Xeon).", "r²SCAN+rVV10 single point with independent-particle optics (68 atoms, 48 k-points, 258 bands, k·p interpolation between the k-points): 2.0 min on 16 vCPUs (Intel Xeon).", "r²SCAN+rVV10 single point with independent-particle optics (68 atoms, 48 k-points, 1 k-point for the optics, 98 empty bands): 56 s on 16 vCPUs (Intel Xeon).", "Together these used 66 vCPU-minutes."]}}